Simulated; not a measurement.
{"formula": "C24H28B2CaN16O2", "space_group": "P-1", "property": "effective masses", "method": {"name": "r²SCAN+rVV10 without spin–orbit coupling or phonons, as the bare bands' conductivity masses, averaged over each edge's carriers at 300 K", "program": "The DFT code and BoltzTraP2 26.3.1"}, "notes": ["A carrier's mass is the harmonic mean over directions.", "The distance to the next band is the least at one k-point, among the states within 0.1 eV of the edge.", "A density-of-states mass gives the effective density of states at 300 K, and can lie under the conductivity mass where a band isn't parabolic.", "Coordinates of k are in the reciprocal axes of the conventional cell.", "The remaining notes are on the crystal's structure and ground state.", "The gap in r²SCAN+rVV10 is typically 20 to 30% too narrow, by our tests."], "caution": "Some of these results are doubtful; see the notes after them.", "structure": {"cell": {"a": 9.203, "b": 9.581, "c": 10.217, "alpha": 94.24, "beta": 107.75, "gamma": 117.26}, "sites": [["Ca", "1a", 0, 0, 0], ["B", "2i", 0.2664, 0.6263, 0.3531], ["C", "2i", 0.0096, 0.1835, 0.3107], ["C", "2i", 0.0502, 0.439, 0.8071], ["C", "2i", 0.0602, 0.3374, 0.3753], ["C", "2i", 0.117, 0.3548, 0.8815], ["C", "2i", 0.1652, 0.7991, 0.2084], ["C", "2i", 0.21, 0.3465, 0.2436], ["C", "2i", 0.2944, 0.2286, 0.6655], ["C", "2i", 0.3212, 0.8466, 0.5574], ["C", "2i", 0.3705, 0.6559, 0.6249], ["C", "2i", 0.3858, 0.8782, 0.7023], ["C", "2i", 0.3976, 0.2597, 0.587], ["C", "2i", 0.4455, 0.7038, 0.1912], ["O", "2i", 0.29, 0.1386, 0.0167], ["N", "2i", 0.0192, 0.7949, 0.1284], ["N", "2i", 0.1047, 0.1902, 0.2281], ["N", "2i", 0.1315, 0.6601, 0.2502], ["N", "2i", 0.1891, 0.4419, 0.3321], ["N", "2i", 0.3102, 0.7028, 0.5078], ["N", "2i", 0.3941, 0.2515, 0.8047], ["N", "2i", 0.4168, 0.7582, 0.7439], ["N", "2i", 0.4355, 0.6976, 0.3206], ["H", "2i", 0.016, 0.3807, 0.4468], ["H", "2i", 0.089, 0.9304, 0.6825], ["H", "2i", 0.1157, 0.5585, 0.7906], ["H", "2i", 0.1564, 0.1928, 0.631], ["H", "2i", 0.2534, 0.3909, 0.9388], ["H", "2i", 0.2807, 0.9115, 0.4868], ["H", "2i", 0.3015, 0.3943, 0.1912], ["H", "2i", 0.2976, 0.9007, 0.2385], ["H", "2i", 0.3255, 0.1809, 0.9387], ["H", "2i", 0.333, 0.6747, 0.0968], ["H", "2i", 0.3666, 0.2538, 0.4753], ["H", "2i", 0.3776, 0.5462, 0.6185], ["H", "2i", 0.4022, 0.1825, 0.1004], ["H", "2i", 0.408, 0.9771, 0.7787]], "relaxed_in": "r²SCAN+rVV10", "starting_structure": "a measured one from the Crystallography Open Database"}, "values": {"electron_mass_mₑ": 5.7, "electron_masses_by_direction_mₑ": {"at 12° from [101]": 3.8, "at 12° from [011]": 5.4, "at 14° from [110]": 13}, "electron_density_of_states_mass_mₑ": 4.6, "effective_density_of_conduction_states_at_300_K_per_cm3": 2.5e+20, "conduction_bottom_at": "zone-boundary point k = (0.5, −0.5, 0)", "distance_to_the_next_conduction_band_eV": 0.0, "hole_mass_mₑ": 4.9, "hole_masses_by_direction_mₑ": {"at 5° from a": 2.7, "at 21° from the normal to the ac plane": 5.5, "at 7° from the normal to the ab plane": 19}, "hole_density_of_states_mass_mₑ": 4.3, "effective_density_of_valence_states_at_300_K_per_cm3": 2.2e+20, "valence_top_at": "zone-boundary point k = (0, 0.5, 0)", "distance_to_the_next_valence_band_eV": 0.04}, "ground_state": {"method": "r²SCAN+rVV10", "program": "dft", "energy_above_hull_meV_per_atom": 175, "magnetic_order": "none"}, "notes_on_the_results": {"on_the_method": {"known_error": "We have no test on bands as narrow as its electrons' and holes', whose masses depend strongly on the functional, and whose real carriers often hop as small polarons."}}, "run_times": {"this_property": ["r²SCAN+rVV10 single point with band energies, 5 runs (73 atoms, 18 k-points): from 25 s (bands at 42 k-points) to 93 s (bands at 320 k-points) on 16 vCPUs (AMD EPYC), summing to 6.4 min.", "BoltzTraP2, band interpolation and Boltzmann transport (73 atoms, 13 bands, 443 irreducible k-points): 5 s on 4 vCPUs (Intel Xeon).", "Together these used 1.7 vCPU-hours."]}}